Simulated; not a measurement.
{"formula": "MgBeO2", "space_group": "Pna2_1", "property": "band gap", "method": {"name": "HSE06, without phonons or spin–orbit coupling, but for the values that name the coupling", "program": "dft", "known_error": "In our tests on four oxides of alkali or alkaline-earth metals to which it gave over 4 eV, HSE06 was 1.0 to 1.7 eV narrower than the measured band gap."}, "notes": ["In hindsight, the tests on four oxides probably overstate HSE06's error by about a fifth, since for Li₂O and CaO they set its indirect gap against a measured one that is probably direct. With its direct gaps for those two, HSE06 is about 0.8 to 1.35 eV too narrow."], "structure": {"cell": {"a": 5.135, "b": 6.017, "c": 4.679}, "sites": [["Mg", "4a", 0.099, 0.1213, 0], ["Be", "4a", 0.0703, 0.6247, 0.0152], ["O", "4a", 0.0468, 0.5982, 0.3634], ["O", "4a", 0.1083, 0.1504, 0.4261]], "relaxed_in": "r²SCAN", "starting_structure": "a calculated one from the Alexandria database"}, "values": {"band_gap_eV": 6.55, "gap_type": "direct", "valence_top_at": "Γ", "conduction_bottom_at": "Γ", "least_direct_gap_eV": 6.55, "band_gap_with_spin_orbit_eV": 6.55}, "ground_state": {"method": "r²SCAN", "program": "dft", "energy_above_hull_meV_per_atom": 103, "band_gap_eV": 5.57, "magnetic_order": "none"}, "notes_on_the_results": {"notes": ["Spin–orbit coupling doesn't change the gap in r²SCAN on this structure, and so is taken not to change HSE06's."]}, "run_times": {"this_property": ["HSE06 single point with band energies (16 atoms, 36 k-points, bands at 6 k-points): 11 s on 16 vCPUs (AMD EPYC).", "r²SCAN+SOC single point with band energies (16 atoms, 72 k-points, with a search for the band edges over many further k-points): 21 s on 16 vCPUs (AMD EPYC).", "Together these used 8.5 vCPU-minutes.", "Of these, the runs added for a study of the band edges with spin–orbit coupling (methods run: r²SCAN+SOC) used 5.6 vCPU-minutes.", "A calculation may also rest on runs that weren't added for it."]}}